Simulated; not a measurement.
{"formula": "BaRuF6", "space_group": "P-1", "property": "Bader charges", "method": {"name": "r²SCAN, with Bader's analysis of the density", "program": "our DFT code", "known_error": "In our tests on over 100 crystals, our DFT code's and VASP's mean charges of an element differed by 0.01 e in the median, and by about 0.3 e at most, in perchlorates, where our DFT code's match a calculation with all the electrons."}, "notes": ["A Bader charge is not an oxidation state: in a salt it's usually smaller, and in an alloy it also counts how the atoms share the space.", "Our own script averages the atoms' charges, and gives any maximum of the density on a bond between two like atoms of a non-metal or metalloid to those atoms.", "The remaining notes are on the crystal's structure and ground state.", "r²SCAN can choose the wrong magnetic order, or give one to a crystal that really has none."], "caution": "The crystal's structure or ground state is in some doubt; see the notes after the results.", "values": {"mean_charges_e": {"Ba": 1.79, "Ru": 2.21, "F": -0.67}, "mean_basin_volumes_Å3": {"Ba": 23.0, "Ru": 10.4, "F": 13.4}}, "structure": {"cell": {"a": 4.824, "b": 4.858, "c": 5.02, "alpha": 97.83, "beta": 98.12, "gamma": 98.01}, "sites": [["Ba", "1a", 0, 0, 0], ["Ru", "1h", 0.5, 0.5, 0.5], ["F", "2i", 0.1774, 0.272, 0.5731], ["F", "2i", 0.2637, 0.5683, 0.1764], ["F", "2i", 0.429, 0.8266, 0.7348]], "relaxed_in": "r²SCAN", "starting_structure": "a calculated one from the Alexandria database"}, "ground_state": {"method": "r²SCAN", "program": "our DFT code", "energy_above_hull_meV_per_atom": 0, "magnetic_order": "ferromagnetic", "kind_of_order_is_decided_in_this_method": false}, "notes_on_the_results": {"notes": ["The remaining notes are on the crystal's structure and ground state.", "The crystal's relaxation began in space group R-3 with 8 atoms in the primitive cell, and didn't keep that symmetry.", "The magnetic order is undecided, since the lowest states are too close to rank with confidence.", "Without a U, the gap in r²SCAN of a compound with moments on an open d shell can be several times too narrow.", "The ground state leaves out spin–orbit coupling, which is strong on Ru, and can change or remove the moments, and with them the order and any gap."]}, "run_times": {"this_property": ["Our DFT code, r²SCAN single point with Bader charges (8 atoms, 360 k-points, spin-polarised): 33 s on 16 vCPUs (AMD EPYC)."]}}